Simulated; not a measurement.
{"material": "amorphous Sn₆₀Ga₃₁W₉ oxide", "family": "amorphous oxide semiconductors", "design": {"base": "Sn", "second": "Ga", "second_percent": 31, "third": "W", "third_percent": 9, "fourth": null, "fourth_percent": 0}, "nominal_atomic_percent": {"Ga": 10.56, "O": 65.93, "Sn": 20.44, "W": 3.07}, "method": "One cell of this glass, which learned potentials quenched from the melt and DFT then relaxed. One cell's values scatter about the glass's. Springs kept the hot anions from pairing. So fast a quench leaves more disorder than a real glass has, and the composition may really crystallise or unmix. VASP then calculated the cells in r²SCAN+rVV10 at one k-point, without spin. A learned potential proposes how the ions follow a strain or a field, and directions in which it slides are pinned. That can leave one cell's modulus a fifth too high. The moduli are Voigt's averages, an upper bound. Neighbours are counted within 1.32 times the cation's usual distance to its three nearest anions, and their means are over the cations. The mean bond length averages each kind of bond's median. The formation energy is from the elements' crystals and molecules, with no correction. The electrons' responses are plain r²SCAN's. The spectrum is of independent electrons on a finer mesh, with the empty bands raised by HSE06's shift. Tauc's line is fitted where α is 30,000 to 200,000 per cm, and no gap is given where it ends well below the cells' lowest transitions. The index is at 633 nm, from ε∞ in a finite field, with that spectrum's dispersion.", "check_against_measurements": {"summary": "Against measurements on dense films and bulk glasses of oxides and oxynitrides, this method's mean error, and its root-mean-square error in a change, were: density 1% low and 5% (45 cases); Young's modulus 18% low and 21% (29 cases); index 1% high and 3% (34 cases); dielectric constant κ 3% low and 37% (76 cases); Tauc gap 13% low and 23% (31 cases, and 1 with no value). Over amorphous materials of all sorts, they were 1% high and 2% for 50 bond lengths, and 1% high and 13% for 53 coordination numbers. No formation energy or thermal conductivity was compared.", "properties": {"density": {"bar": "met", "least_change_taken_as_resolved": "12%"}, "Young's modulus": {"bar": "missed, with an error in a change of 21% (23% among films), against a bar of 11% and 64% for predicting no change", "least_change_taken_as_resolved": "26%"}, "refractive index": {"bar": "missed, with an error in a change of 4.1% among films, against a bar of 3.5% and 19% for predicting no change", "least_change_taken_as_resolved": "7%"}, "dielectric constant κ": {"bar": "missed, with an error in a change of 37% (45% among films), against a bar of 15% and 90% for predicting no change", "least_change_taken_as_resolved": "57%"}, "mean bond length": {"bar": "missed, with an error in a change of 2.7% among films, against a bar of 2% and 22% for predicting no change", "least_change_taken_as_resolved": "4%"}, "mean coordination number": {"bar": "missed, with an error in a change of 13% (15% among films), against a bar of 10% and 69% for predicting no change", "least_change_taken_as_resolved": "17%"}}}, "atoms_in_the_cell": {"Ga": 10, "O": 66, "Sn": 21, "W": 3}, "density_g_per_cm3": 6.551, "youngs_modulus_gpa": 123.772, "mean_coordination": 5.676, "mean_bond_length_angstrom": 2.015, "formation_energy_ev_per_atom": -1.861, "bulk_modulus_gpa": 121.538, "shear_modulus_gpa": 46.521, "failures": [], "structure_from_the_learned_potential": {"cubic_cell_side_angstrom": 10.693, "positions_angstrom": {"Ga": [[2.796, 4.113, 0.923], [7.086, 2.067, 2.25], [7.585, 7.5, 6.387], [3.898, 1.915, 3.219], [3.781, 0.868, 7.792], [9.402, 6.87, 9.042], [0.016, 9.743, 9.238], [2.86, 9.014, 10.434], [1.619, 7.685, 7.566], [6.952, 1.729, 8.822]], "O": [[9.703, 10.531, 5.205], [1.317, 10.05, 3.959], [8.004, 0.547, 1.579], [8.329, 1.648, 7.09], [5.808, 7.082, 6.886], [7.342, 9.344, 6.43], [0.213, 3.639, 7.063], [2.825, 0.976, 1.993], [6.79, 8.489, 1.202], [1.325, 4.145, 3.951], [3.747, 2.785, 10.519], [2.794, 2.431, 7.557], [8.252, 6.309, 7.619], [10.629, 1.116, 2.238], [2.315, 4.831, 7.385], [4.993, 10.254, 7.049], [9.297, 2.346, 0.157], [1.527, 8.659, 9.16], [4.092, 7.767, 9.717], [3.576, 10.621, 9.433], [9.488, 8.629, 8.254], [4.128, 0.06, 4.106], [0.767, 2.764, 9.491], [5.598, 8.331, 4.502], [7.574, 6.006, 10.107], [9.596, 9.433, 0.11], [4.877, 4.572, 7.089], [9.51, 4.066, 4.738], [9.512, 4.255, 2.082], [9.199, 8.751, 2.696], [3.368, 7.854, 6.962], [1.234, 3.069, 1.383], [0.868, 8.652, 6.172], [3.663, 2.748, 4.906], [7.498, 3.476, 9.163], [9.972, 6.693, 0.125], [0.436, 6.382, 8.14], [7.187, 4.196, 6.268], [7.263, 10.064, 3.792], [2.281, 4.692, 9.764], [9.838, 4.757, 9.384], [8.662, 1.911, 3.656], [5.277, 5.478, 4.412], [6.895, 3.628, 1.192], [8.186, 0.268, 9.042], [0.9, 0.308, 10.394], [0.077, 6.735, 3.081], [8.263, 7.141, 4.73], [2.192, 5.759, 1.449], [6.163, 0.738, 10.333], [0.078, 0.101, 7.567], [6.579, 8.522, 9.344], [2.509, 0.115, 6.468], [1.675, 8.791, 1.316], [4.972, 6.346, 1.544], [7.48, 6.154, 2.525], [5.382, 1.422, 2.179], [4.103, 9.599, 1.09], [5.199, 5.282, 9.456], [5.234, 2.113, 8.189], [3.976, 3.745, 2.395], [2.679, 5.757, 5.158], [3.066, 7.827, 3.682], [6.607, 3.433, 3.711], [0.834, 1.83, 5.03], [6.257, 1.649, 5.411]], "Sn": [[5.736, 4.819, 2.483], [9.15, 10.676, 3.193], [5.804, 10.368, 5.156], [1.935, 3.423, 5.853], [1.994, 6.044, 3.331], [9.128, 5.643, 3.571], [4.243, 7.002, 5.281], [7.176, 8.112, 3.163], [7.575, 9.973, 0.01], [8.16, 2.677, 5.453], [2.954, 9.677, 2.784], [8.499, 4.314, 0.176], [4.337, 0.911, 0.454], [10.53, 8.037, 1.367], [10.655, 2.849, 3.33], [5.84, 7.024, 10.639], [6.722, 5.04, 8.123], [3.882, 3.794, 8.691], [8.839, 10.39, 7.189], [5.384, 3.636, 5.413], [4.971, 8.552, 8.082]], "W": [[0.321, 1.883, 0.305], [0.791, 4.498, 8.538], [0.971, 10.412, 5.71]]}}, "structure_relaxed_by_dft": {"cubic_cell_side_angstrom": 10.674, "positions_angstrom": {"Ga": [[2.781, 4.117, 0.919], [7.087, 2.062, 2.238], [7.575, 7.52, 6.415], [3.886, 1.916, 3.195], [3.782, 0.866, 7.746], [9.396, 6.848, 9.02], [0.02, 9.708, 9.201], [2.838, 8.948, 10.414], [1.606, 7.615, 7.517], [6.96, 1.739, 8.795]], "O": [[9.676, 10.508, 5.19], [1.284, 10.025, 3.913], [8.013, 0.542, 1.559], [8.297, 1.661, 7.073], [5.787, 7.109, 6.909], [7.333, 9.364, 6.408], [0.186, 3.581, 7.067], [2.804, 0.971, 1.954], [6.776, 8.481, 1.207], [1.331, 4.156, 3.975], [3.71, 2.749, 10.488], [2.775, 2.413, 7.552], [8.23, 6.286, 7.612], [10.632, 1.107, 2.237], [2.287, 4.793, 7.36], [4.994, 10.25, 7.004], [9.308, 2.351, 0.186], [1.511, 8.592, 9.129], [4.08, 7.705, 9.708], [3.626, 10.516, 9.354], [9.454, 8.603, 8.207], [4.12, 0.073, 4.079], [0.804, 2.744, 9.507], [5.596, 8.324, 4.495], [7.561, 6.016, 10.116], [9.582, 9.373, 0.095], [4.843, 4.596, 7.076], [9.495, 4.07, 4.761], [9.499, 4.275, 2.108], [9.18, 8.728, 2.686], [3.359, 7.888, 6.958], [1.226, 3.083, 1.408], [0.852, 8.613, 6.132], [3.639, 2.749, 4.896], [7.489, 3.483, 9.164], [9.964, 6.632, 0.133], [0.409, 6.329, 8.102], [7.156, 4.19, 6.267], [7.247, 10.067, 3.761], [2.284, 4.712, 9.744], [9.802, 4.717, 9.36], [8.655, 1.917, 3.636], [5.238, 5.472, 4.413], [6.897, 3.637, 1.195], [8.213, 0.281, 9.033], [0.92, 0.282, 10.357], [0.083, 6.73, 3.105], [8.252, 7.144, 4.748], [2.194, 5.776, 1.459], [6.159, 0.73, 10.291], [0.096, 0.107, 7.536], [6.558, 8.535, 9.33], [2.508, 0.1, 6.427], [1.662, 8.768, 1.309], [4.973, 6.361, 1.572], [7.475, 6.144, 2.54], [5.377, 1.417, 2.152], [4.095, 9.569, 1.071], [5.197, 5.242, 9.471], [5.229, 2.126, 8.154], [3.974, 3.749, 2.386], [2.639, 5.831, 5.195], [3.085, 7.839, 3.664], [6.602, 3.436, 3.711], [0.821, 1.809, 5.001], [6.241, 1.658, 5.388]], "Sn": [[5.734, 4.822, 2.49], [9.146, 10.654, 3.186], [5.799, 10.361, 5.129], [1.902, 3.38, 5.855], [2.005, 6.061, 3.345], [9.114, 5.65, 3.608], [4.243, 7.012, 5.3], [7.165, 8.104, 3.163], [7.571, 9.947, 0.0], [8.128, 2.685, 5.432], [2.943, 9.664, 2.769], [8.502, 4.329, 0.198], [4.336, 0.888, 0.429], [10.509, 7.993, 1.365], [10.642, 2.87, 3.313], [5.828, 7.017, 10.627], [6.707, 5.032, 8.117], [3.873, 3.793, 8.677], [8.833, 10.393, 7.17], [5.357, 3.637, 5.413], [4.929, 8.591, 8.105]], "W": [[0.339, 1.844, 0.344], [0.777, 4.439, 8.547], [0.963, 10.378, 5.677]]}}, "run_times": ["melt and quench on the learned potential PET-MAD-S 1.6 (with VASP's single points, to correct its pressure), 6 runs (97 to 102 atoms): 2,967 to 5,906 s each on 16 vCPUs (AMD EPYC).", "r²SCAN+rVV10 relaxation in VASP, 6 runs (97 to 102 atoms): 595 to 5,353 s each on 16 vCPUs (AMD EPYC, Intel Xeon).", "r²SCAN response to a field in VASP, 4 runs (97 to 102 atoms): 1,335 to 3,360 s each on 16 vCPUs (AMD EPYC, Intel Xeon).", "r²SCAN+rVV10 force constants in VASP, 4 runs (97 to 102 atoms): 1,086 to 1,348 s each on 16 vCPUs (AMD EPYC, Intel Xeon).", "r²SCAN+rVV10 elastic constants in VASP, 6 runs (97 to 102 atoms): 2,176 to 3,234 s each on 16 vCPUs (AMD EPYC, Intel Xeon).", "HSE06 levels in VASP, 4 runs (97 to 102 atoms): 240 to 378 s each on 16 vCPUs (AMD EPYC).", "r²SCAN optical spectrum in VASP, 4 runs (97 to 102 atoms): 1,923 to 2,494 s each on 16 vCPUs (AMD EPYC)."]}